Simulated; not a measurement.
{"formula": "TiBr3", "space_group": "P-1", "property": "band gap and magnetic moments under pressure", "method": {"name": "r²SCAN+U+rVV10 (U = 1.4 eV on Ti), from cells of slightly less and more volume with the shape and atoms relaxed, at 0 K", "program": "dft", "known_error": "In our tests of r²SCAN on nine mostly stiff crystals without moments, the gap's dE/d ln V was on average 1.0 eV from the measured one and its dE/dP 7 meV per GPa, though a soft crystal's error per GPa can be many times that, and those tests say nothing of a magnet's slopes."}, "notes": ["Its molecules, chains or layers are only weakly bound to one another, so the modulus, and any slope per GPa, is rough.", "The remaining notes are on the crystal's structure and ground state.", "In our tests on five chlorides and bromides, the gap in r²SCAN with a U was up to 1.5 eV too narrow.", "r²SCAN+U+rVV10 can choose the wrong magnetic order, or give one to a crystal that really has none.", "A U can give moments to a compound with one d electron that really has none, as it does the metal SrVO₃, and VO₂, whose ions really pair.", "With a U, an order of the d orbitals can distort a crystal far more than it really does."], "caution": "The crystal's structure or ground state is in some doubt; see the notes after the results.", "values": {"gap_slope_with_pressure_meV_per_GPa": -112, "gap_slope_with_log_volume_eV": 1.82, "least_direct_gap_slope_with_log_volume_eV": 2.15, "log_moment_slope_with_log_volume": 0.08, "hydrostatic_bulk_modulus_GPa": 16.3}, "structure": {"cell": {"a": 6.449, "b": 6.59, "c": 7.203, "alpha": 90.98, "beta": 116.03, "gamma": 119.29}, "sites": [["Ti", "2i", 0.1632, 0.3258, 0.0007], ["Br", "2i", 0.014, 0.4308, 0.2409], ["Br", "2i", 0.3105, 0.0794, 0.2406], ["Br", "2i", 0.3351, 0.2698, 0.7589]], "relaxed_in": "r²SCAN+U+rVV10 (U = 1.4 eV on Ti)", "starting_structure": "a measured one from the Crystallography Open Database"}, "ground_state": {"method": "r²SCAN+U+rVV10", "program": "dft", "energy_above_hull_meV_per_atom": 0, "band_gap_eV": 1.55, "magnetic_order": "ferromagnetic", "kind_of_order_is_decided_in_this_method": false}, "notes_on_the_results": {"notes": ["With 2% less and more volume (steps of 0.02 in ln V), and the shape and atoms relaxed, in the same magnetic order, the pressure changes by +0.35 and −0.30 GPa, which is a bulk modulus of 16.3 GPa. Each 1% of volume changes a by 0.23%, b by 0.22% and c by 0.45%, and the angles too.", "The r²SCAN+U+rVV10 gap changes by −36 meV when squeezed and by +36 meV when stretched, so dE/d ln V is 1.82 eV and dE/dP is −111.7 meV per GPa.", "The least direct gap changes by −43 meV when squeezed and by +43 meV when stretched, so its dE/d ln V is 2.15 eV and its dE/dP is −132.3 meV per GPa.", "The integral of the spin density's size, which is 0.29 μB per atom, changes by −0.17% when squeezed and by +0.15% when stretched, so d ln m/d ln V is 0.08. The net moment doesn't change.", "The remaining notes are on the crystal's structure and ground state.", "The crystal's relaxation began in space group R-3 with 8 atoms in the primitive cell, and didn't keep that symmetry.", "The magnetic order is undecided, since the lowest states are too close to rank with confidence.", "The gap depends on the order: in r²SCAN+U+rVV10 and on the same k-points, another state, with opposed spins and no net moment, has a gap that is 0.09 eV wider."]}, "run_times": {"this_property": ["r²SCAN+U+rVV10 relaxation in a fixed cell, 11 runs (8 atoms, 180 k-points, spin-polarised): from 19 s (1 step) to 72 s (5 steps) on 16 vCPUs (AMD EPYC), summing to 7.5 min.", "r²SCAN+U+rVV10 single point with band energies, 3 runs (8 atoms, 180 k-points, bands at 98 k-points, spin-polarised): 16 to 21 s each on 16 vCPUs, summing to 58 s.", "Together these used 2.3 vCPU-hours."]}}